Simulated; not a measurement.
{"formula": "ErSi", "space_group": "Cmcm", "property": "relaxed structure and ground state", "method": {"name": "revPBE", "program": "our DFT code", "in_general": "The crystal is relaxed with density functional theory in our DFT code, a plane-wave PAW code, using revPBE, a GGA functional, with spin. DFT starts from a learned potential's guess (PET-MAD or PET-OMat) where that lies near the starting structure, and from the starting structure too where the guess goes far. A few collinear magnetic orders are tried wherever a moment survives, and the relaxation keeps the starting symmetry unless such an order lowers it. All this is at 0 K, for perfectly ordered crystals, without zero-point energy, spin–orbit coupling, a Hubbard U or long-range dispersion forces.", "caveats": ["Holding 4f in the core can leave false steps in formation energy against La and Lu, which keep it in the valence. We haven't measured them in revPBE. A frozen 4f shell overstates the lanthanides' contraction. In our r²SCAN tests against measured cells, insulators' volumes were typically 2% too large with Pr or Nd and 1 to 2% too small with Dy to Tm, against 0.5% too large with Y, La or Lu.", "Our PAW files hold the 4f electrons of Er in the core, as those of a trivalent ion, so its 4f moments and levels are left out unless a method treats that shell by name."]}, "notes": ["Er is calculated as trivalent, with its 4f electrons held in the core, so their moment and levels are left out. Its PAW file is pslibrary's, regenerated by Quantum ESPRESSO 7.5's atomic code with an added f projector that was set by agreement with VASP.", "Holding 4f in the core can leave false steps in formation energy against La and Lu, which keep it in the valence. We haven't measured them in revPBE. A frozen 4f shell overstates the lanthanides' contraction. In our r²SCAN tests against measured cells, insulators' volumes were typically 2% too large with Pr or Nd and 1 to 2% too small with Dy to Tm, against 0.5% too large with Y, La or Lu."], "values": {"volume_Å3_per_atom": 21.36, "density_g_per_cm3": 7.59, "formation_energy_eV_per_atom": -0.801, "band_gap_eV": 0.0, "magnetic_order_without_4f_moments": "none"}, "structure": {"cell": {"a": 4.256, "b": 10.499, "c": 3.823}, "sites": [["Er", "4c", 0, 0.1405, 0.25], ["Si", "4c", 0, 0.4227, 0.25]], "relaxed_in": "revPBE", "starting_structure": "a measured one from the Crystallography Open Database", "before_relaxation": {"space_group": "Cmcm", "cell": {"a": 4.195, "b": 10.353, "c": 3.779}, "sites": [["Er", "4c", 0, 0.142, 0.25], ["Si", "4c", 0, 0.413, 0.25]]}}, "measured": ["Measured at an unlisted temperature: a = 4.195 Å, b = 10.353 Å and c = 3.779 Å (Thuéry et al., Journal of Magnetism and Magnetic Materials 109, 197, 1992; COD 1528129). The relaxed volume is 4.1% larger. In the measured cell, the relaxed fractional coordinates put every atom within 0.10 Å of its measured place."], "notes_on_the_results": {"notes": ["Relaxed ErSi: space group Cmcm, 4 atoms in the primitive cell, 21.36 Å³ per atom, 7.59 g/cm³", "Neighbours: Er has 7 Si (4 at 2.94, 1 at 2.96 and 2 at 3.12 Å) and 6 Er (2 at 3.51 and 4 at 3.67 Å). Si has 2 Si at 2.51 Å (99° apart) and 7 Er (4 at 2.94, 1 at 2.96 and 2 at 3.12 Å).", "Formation energy: −0.801 eV per atom, from hcp Er (space group P6_3/mmc) and Si (space group Fd-3m).", "Magnetism: no moments. No lower state came from starting with parallel spins. Er's 4f moment is left out, since its 4f electrons are held in the core.", "Band gap (revPBE): none, so it is a metal. The density of states at the Fermi level, averaged over about 0.1 eV, is 0.50 per eV per atom."]}, "run_times": {"this_calculation": ["Our DFT code, revPBE single point, 4 runs (4 atoms): from 2 s (420 k-points, light settings) to 18 s (420 k-points, spin-polarised, light settings) on 4 vCPUs, summing to 37 s.", "Our DFT code, revPBE relaxation (4 atoms, 448 k-points, 8 steps): 18 s on 4 vCPUs (AMD EPYC).", "Our DFT code, revPBE relaxation (4 atoms, 2,496 k-points, 5 steps): 16 s on 16 vCPUs (Intel Xeon).", "Our DFT code, revPBE single point with band energies (4 atoms, 480 k-points, bands at 401 k-points): 27 s on 4 vCPUs (Intel Xeon).", "Together these used 9.7 vCPU-minutes."]}}